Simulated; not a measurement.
{"layers_of": "NO", "formula": "NO", "series": "Only the coverage changes.", "face": "Ir(100)", "about": "Part of a network of reactions for the thermal atomic layer deposition of Ir on itself. The slab was cut from the crystal at rev-vdW-DF2's lattice (a = 3.859 Å), and is 7.7 Å thick, with its lowest 60% of atoms held. In rev-vdW-DF2 its surface energy is 22% above that of the lowest face that was tried, (111). In rev-vdW-DF2's tests of this slab with Cl, CO and an adatom, a finer k-mesh than the energies' moved an energy of adsorption by up to 0.009 eV (0.5%), a wider cell (where the site was the same) by 0.02 eV (0.9%), and more held layers by 0.06 eV (3.3%), where the percentages are of those energies' mean size. This face is as it was cut. A real clean Ir(100) takes on a denser, nearly hexagonal top layer, which many adsorbates undo, and which wasn't calculated.", "method": "Plane-wave PAW DFT in our DFT code. rev-vdW-DF2 made the structures and vibrations, from starts that learned potentials proposed, and r²SCAN+rVV10, optB88-vdW and RPBE are single points on those structures. optB88-vdW is close kin to rev-vdW-DF2, so their agreement shows little. RPBE has no dispersion, so it binds large fragments too weakly, to the slab and to each other. A star marks what is adsorbed. Energies are electronic, with no zero-point energy unless they say so. PET-MAD ran with D3 dispersion. The slab is Ir80, with its lowest 48 atoms held, in a cell of 1.19 nm² by 25 Å, with a dipole correction. Its k-mesh is 2×2 shifted for structures and 3×3 shifted for energies, which are extrapolated from a Gaussian smearing of 0.2 eV. Each energy had a search for lower electronic states. rev-vdW-DF2's also tested for a magnet, and the other methods have spin only where it found one. Each layer is the lowest that was found with every copy whole and touching the slab, and with no atom of the slab over about 1.8 Å from its site. It has to repeat with the cell, so an order that doesn't fit is missed. Copies may not come within bonding distance, of about 1.25 single bonds, except by metal, Si or B atoms, or as bare P. Nothing here tests a layer against breaking up, or against a compound of the film.", "known_errors": ["Against 9 binding energies of H, O and small molecules on Ru, Rh and Ir, derived from measurements, the mean absolute error was 0.33 eV (29% of the mean size) in rev-vdW-DF2, 0.49 (43%) in r²SCAN+rVV10, 0.33 (29%) in optB88-vdW and 0.29 (25%) in RPBE. In rev-vdW-DF2, all of them were too strong. RPBE's error is mostly that of NH₃ and two alkanes, which it binds too weakly or not at all. In rev-vdW-DF2, 7 differences between them of over 0.2 eV (0.61 on average) were 25% off, and 100% had the right sign. So rev-vdW-DF2 missed our pass mark (0.2 eV and 25%, with differences under 50% off and 85% right in sign). Trends between faces are barely tested. No measured case had a halogen, a precursor or a large ligand, or was on Mo or a compound.", "Against the 7 densest layers seen in vacuum on Ru and Rh, the mean absolute error was 0.10 of a layer (17% of the mean size) in rev-vdW-DF2, 0.14 (23%) in r²SCAN+rVV10, 0.10 (17%) in optB88-vdW and 0.08 (14%) in RPBE. Ours end where one more molecule binds by under 30 kT, partly at assumed temperatures, and Cl's and Br's were 56% and 31% too dense in rev-vdW-DF2, though slow sticking may limit the measured ones. Against 2 measured falls of binding with coverage on Ru, the mean absolute error was 0.18 eV (41% of the mean size) in rev-vdW-DF2, 0.15 (34%) in r²SCAN+rVV10, 0.18 (40%) in optB88-vdW and 0.07 (16%) in RPBE. So rev-vdW-DF2 met our pass mark (20% in the layers, and 0.2 eV and 50% in the falls). No measured case was of a large ligand, or on Mo or a compound.", "For 42 random fragments and faces, a search twice as long from another seed differed by 0.010 eV a copy on average over 216 counts (4% of their mean change with coverage), and 0.24 at worst, where no atom of the slab had moved by over 0.8 Å. Where one had, it was 0.037 eV a copy on average over 69 counts (11% of their mean change with coverage), and 0.23 at worst.", "In 54 random cases with no spin in the narrower cells, VASP's r²SCAN+rVV10 gave the changes in a copy's mean energy with coverage within 0.011 eV of this program's on average (2.4% of their mean size), and 0.05 eV at worst."], "search": "At each count the learned potential PET-MAD began 48 to 96 relaxations, of ordered and random arrangements and of changes to the lowest. Another learned potential also ranked the lowest, with short anneals. DFT relaxed up to 4 of each count, and a lower one may exist.", "reaction": "NO(g) → NO*", "how_to_read": "A further copy's energy is the mean for those added since the row before. Structures have z from the clean slab's highest atom. Only the last listed copy vibrates, with everything else still, and it needn't be a typical one.", "clean_face_in_rev-vdW-DF2": {"sides_Å": [[10.91, 0.0], [0.0, 10.91]], "repeats_of_its_smallest_cell": 16, "work_function_eV": 5.81, "highest_atoms_Å": "Ir 1.36 1.36 -1.82; Ir 1.36 4.09 -1.82; Ir 1.36 6.82 -1.82; Ir 1.36 9.55 -1.82; Ir 4.09 1.36 -1.82; Ir 4.09 4.09 -1.82; Ir 4.09 6.82 -1.82; Ir 4.09 9.55 -1.82; Ir 6.82 1.36 -1.82; Ir 6.82 4.09 -1.82; Ir 6.82 6.82 -1.82; Ir 6.82 9.55 -1.82; Ir 9.55 1.36 -1.82; Ir 9.55 4.09 -1.82; Ir 9.55 6.82 -1.82; Ir 9.55 9.55 -1.82; Ir 0.00 0.00 0.00; Ir 0.00 2.73 0.00; Ir 0.00 5.46 0.00; Ir 0.00 8.19 0.00; Ir 2.73 0.00 0.00; Ir 2.73 2.73 0.00; Ir 2.73 5.46 0.00; Ir 2.73 8.19 0.00; Ir 5.46 0.00 0.00; Ir 5.46 2.73 0.00; Ir 5.46 5.46 0.00; Ir 5.46 8.19 0.00; Ir 8.19 0.00 0.00; Ir 8.19 2.73 0.00; Ir 8.18 5.46 0.00; Ir 8.19 8.19 0.00"}, "layers": [{"copies": 1, "per_nm²": 0.8, "each_further_copy_eV": {"rev-vdW-DF2": -2.6, "r²SCAN+rVV10": -2.65, "optB88-vdW": -2.54, "RPBE": -2.0, "range": "0.65 eV, 27% of their mean size (0.11 eV without RPBE)", "signs": "agree"}, "in_rev-vdW-DF2": {"copies_by_their_bonds": {"N to 2 Ir": 1}, "bonds_to_the_slab_Å": {"N–Ir": "1.98"}, "mean_bader_charge_e": -0.39, "work_function_eV": 5.89, "largest_move_of_a_slab_atom_Å": 0.12, "the_last_copy's_wavenumbers_cm-1": "72 197 341 377 475 1573", "structure_Å": "N 2.73 6.82 1.52; O 2.73 6.82 2.71"}}, {"copies": 4, "per_nm²": 3.4, "each_further_copy_eV": {"rev-vdW-DF2": -2.63, "r²SCAN+rVV10": -2.7, "optB88-vdW": -2.56, "RPBE": -2.02, "range": "0.68 eV, 27% of their mean size (0.14 eV without RPBE)", "signs": "agree"}, "mean_of_all_copies_eV": {"rev-vdW-DF2": -2.62, "r²SCAN+rVV10": -2.69, "optB88-vdW": -2.56, "RPBE": -2.01}, "in_rev-vdW-DF2": {"copies_by_their_bonds": {"N to 2 Ir": 4}, "bonds_to_the_slab_Å": {"N–Ir": "1.98"}, "to_the_nearest_other_copy_Å": "5.46", "mean_bader_charge_e": -0.38, "work_function_eV": 6.07, "largest_move_of_a_slab_atom_Å": 0.1, "the_last_copy's_wavenumbers_cm-1": "74 197 348 379 472 1577", "structure_Å": "N 10.91 1.36 1.50; O 10.90 1.36 2.70; N 5.45 1.36 1.50; O 5.44 1.36 2.70; N 2.72 6.82 1.50; O 2.72 6.82 2.70; N 8.18 6.82 1.50; O 8.17 6.82 2.69"}}, {"copies": 6, "per_nm²": 5.0, "each_further_copy_eV": {"rev-vdW-DF2": -2.53, "r²SCAN+rVV10": -2.58, "optB88-vdW": -2.47, "RPBE": -1.84, "range": "0.74 eV, 31% of their mean size (0.11 eV without RPBE)", "signs": "agree"}, "mean_of_all_copies_eV": {"rev-vdW-DF2": -2.59, "r²SCAN+rVV10": -2.65, "optB88-vdW": -2.53, "RPBE": -1.95}, "in_rev-vdW-DF2": {"copies_by_their_bonds": {"N to 2 Ir": 6}, "bonds_to_the_slab_Å": {"N–Ir": "1.98"}, "to_the_nearest_other_copy_Å": "2.91 to 3.77", "mean_bader_charge_e": -0.38, "work_function_eV": 6.2, "largest_move_of_a_slab_atom_Å": 0.1, "the_last_copy's_wavenumbers_cm-1": "76 195 344 378 468 1573", "structure_Å": "N 8.12 4.09 1.50; O 8.14 4.09 2.69; N 2.82 6.82 1.50; O 2.88 6.83 2.69; N -0.09 1.36 1.50; O -0.16 1.38 2.69; N 2.82 1.37 1.50; O 2.88 1.35 2.69; N 10.82 6.82 1.50; O 10.76 6.81 2.69; N 5.52 9.55 1.50; O 5.48 9.55 2.69"}}, {"copies": 8, "per_nm²": 6.7, "each_further_copy_eV": {"rev-vdW-DF2": -2.51, "r²SCAN+rVV10": -2.57, "optB88-vdW": -2.44, "RPBE": -1.77, "range": "0.80 eV, 34% of their mean size (0.13 eV without RPBE)", "signs": "agree"}, "mean_of_all_copies_eV": {"rev-vdW-DF2": -2.57, "r²SCAN+rVV10": -2.63, "optB88-vdW": -2.51, "RPBE": -1.91}, "in_rev-vdW-DF2": {"copies_by_their_bonds": {"N to 2 Ir": 8}, "bonds_to_the_slab_Å": {"N–Ir": "1.98"}, "to_the_nearest_other_copy_Å": "2.87", "mean_bader_charge_e": -0.38, "work_function_eV": 6.31, "largest_move_of_a_slab_atom_Å": 0.08, "the_last_copy's_wavenumbers_cm-1": "101 196 359 382 469 1565", "structure_Å": "N 8.25 4.09 1.49; O 8.33 4.09 2.68; N 2.80 6.82 1.49; O 2.87 6.82 2.68; N -0.07 1.36 1.49; O -0.15 1.36 2.68; N 2.79 1.36 1.49; O 2.87 1.36 2.68; N 10.84 6.82 1.49; O 10.76 6.82 2.68; N 5.39 9.55 1.49; O 5.30 9.55 2.68; N 8.25 9.55 1.49; O 8.33 9.55 2.68; N 5.39 4.09 1.49; O 5.30 4.09 2.68"}}, {"copies": 10, "per_nm²": 8.4, "each_further_copy_eV": {"rev-vdW-DF2": -2.37, "r²SCAN+rVV10": -2.44, "optB88-vdW": -2.33, "RPBE": -1.82, "range": "0.62 eV, 28% of their mean size (0.11 eV without RPBE)", "signs": "agree"}, "mean_of_all_copies_eV": {"rev-vdW-DF2": -2.53, "r²SCAN+rVV10": -2.59, "optB88-vdW": -2.47, "RPBE": -1.89}, "in_rev-vdW-DF2": {"copies_by_their_bonds": {"N to 2 Ir": 8, "N to 1 Ir": 2}, "bonds_to_the_slab_Å": {"N–Ir": "1.77 to 2.01"}, "to_the_nearest_other_copy_Å": "2.87 to 3.09", "mean_bader_charge_e": -0.35, "work_function_eV": 6.02, "largest_move_of_a_slab_atom_Å": 0.29, "the_last_copy_is_bonded": "N to 2 Ir", "the_last_copy's_wavenumbers_cm-1": "130 199 381 403 477 1537", "structure_Å": "N 8.17 4.23 1.59; O 8.17 4.34 2.78; N 2.75 4.23 1.59; O 2.74 4.34 2.78; N 2.86 1.24 1.58; O 2.97 1.13 2.76; N 8.05 1.24 1.58; O 7.95 1.13 2.76; N 10.91 6.77 1.46; O 10.91 6.78 2.66; N 8.25 8.23 1.99; O 8.26 8.29 3.15; N 2.67 8.23 1.99; O 2.65 8.29 3.15; N 5.46 6.68 1.54; O 5.46 6.64 2.73; N 5.46 9.69 1.54; O 5.46 9.75 2.73; N 0.00 1.36 1.47; O 0.00 1.37 2.67"}}, {"copies": 12, "per_nm²": 10.1, "each_further_copy_eV": {"rev-vdW-DF2": -2.3, "r²SCAN+rVV10": -2.37, "optB88-vdW": -2.25, "RPBE": -1.53, "range": "0.84 eV, 40% of their mean size (0.12 eV without RPBE)", "signs": "agree"}, "mean_of_all_copies_eV": {"rev-vdW-DF2": -2.49, "r²SCAN+rVV10": -2.56, "optB88-vdW": -2.43, "RPBE": -1.83}, "in_rev-vdW-DF2": {"copies_by_their_bonds": {"N to 2 Ir": 9, "N to 1 Ir": 3}, "bonds_to_the_slab_Å": {"N–Ir": "1.77 to 2.03"}, "to_the_nearest_other_copy_Å": "2.79 to 3.03", "mean_bader_charge_e": -0.35, "work_function_eV": 6.0, "largest_move_of_a_slab_atom_Å": 0.25, "the_last_copy_is_bonded": "N to 1 Ir", "the_last_copy's_wavenumbers_cm-1": "65 104 357 376 524 1795", "structure_Å": "N 8.27 6.71 1.56; O 8.37 6.62 2.75; N 10.85 4.22 1.55; O 10.79 4.31 2.74; N 5.35 9.42 1.56; O 5.26 9.33 2.75; N 8.22 9.68 1.56; O 8.29 9.78 2.75; N 10.80 1.24 1.55; O 10.66 1.16 2.73; N 0.08 8.23 1.97; O 0.16 8.30 3.13; N 2.81 6.98 1.54; O 2.90 7.03 2.73; N 5.47 1.46 1.56; O 5.50 1.55 2.75; N 5.55 5.43 1.98; O 5.63 5.39 3.14; N 2.69 1.19 1.53; O 2.66 1.15 2.73; N 2.79 4.09 1.61; O 2.86 4.07 2.81; N 8.12 2.82 1.98; O 8.06 2.92 3.13"}}, {"copies": 14, "per_nm²": 11.8, "each_further_copy_eV": {"rev-vdW-DF2": -1.8, "r²SCAN+rVV10": -1.93, "optB88-vdW": -1.72, "RPBE": -0.74, "range": "1.19 eV, 77% of their mean size (0.21 eV without RPBE)", "signs": "agree"}, "mean_of_all_copies_eV": {"rev-vdW-DF2": -2.39, "r²SCAN+rVV10": -2.47, "optB88-vdW": -2.33, "RPBE": -1.68}, "in_rev-vdW-DF2": {"copies_by_their_bonds": {"N to 2 Ir": 12, "N to 1 Ir": 2}, "bonds_to_the_slab_Å": {"N–Ir": "1.77 to 2.00"}, "to_the_nearest_other_copy_Å": "2.72 to 2.93", "mean_bader_charge_e": -0.36, "work_function_eV": 6.09, "largest_move_of_a_slab_atom_Å": 0.21, "the_last_copy_is_bonded": "N to 2 Ir", "the_last_copy's_wavenumbers_cm-1": "118 274 418 435 651 1594", "structure_Å": "N 8.26 4.09 1.60; O 8.34 4.08 2.79; N 5.46 6.96 1.54; O 5.45 7.03 2.73; N 10.91 5.46 1.96; O 10.91 5.46 3.12; N 10.91 9.42 1.54; O 10.91 9.34 2.73; N 5.46 3.96 1.54; O 5.45 3.88 2.73; N 5.46 0.00 1.96; O 5.45 0.00 3.12; N 2.65 6.83 1.60; O 2.57 6.83 2.79; N 8.10 1.37 1.60; O 8.02 1.37 2.79; N 2.65 4.09 1.60; O 2.57 4.08 2.79; N 10.91 1.50 1.54; O 10.91 1.58 2.73; N 2.80 9.54 1.60; O 2.88 9.54 2.79; N 2.81 1.37 1.60; O 2.89 1.37 2.79; N 8.11 9.54 1.60; O 8.02 9.54 2.79; N 8.26 6.83 1.60; O 8.34 6.83 2.79"}}, {"copies": 16, "per_nm²": 13.4, "each_further_copy_eV": {"rev-vdW-DF2": -1.58, "r²SCAN+rVV10": -1.67, "optB88-vdW": -1.48, "RPBE": -0.34, "range": "1.33 eV, 105% of their mean size (0.19 eV without RPBE)", "signs": "agree"}, "mean_of_all_copies_eV": {"rev-vdW-DF2": -2.29, "r²SCAN+rVV10": -2.37, "optB88-vdW": -2.23, "RPBE": -1.51}, "in_rev-vdW-DF2": {"copies_by_their_bonds": {"N to 2 Ir": 16}, "bonds_to_the_slab_Å": {"N–Ir": "1.96"}, "to_the_nearest_other_copy_Å": "2.73", "mean_bader_charge_e": -0.37, "work_function_eV": 6.26, "largest_move_of_a_slab_atom_Å": 0.17, "the_last_copy's_wavenumbers_cm-1": "161 271 417 445 646 1591", "structure_Å": "N 8.18 6.82 1.58; O 8.18 6.82 2.77; N 8.18 1.36 1.58; O 8.18 1.36 2.77; N 10.91 1.36 1.58; O 10.91 1.36 2.77; N 10.91 6.82 1.58; O 10.91 6.82 2.77; N 5.46 1.36 1.58; O 5.45 1.36 2.77; N 5.46 6.82 1.58; O 5.45 6.82 2.77; N 2.73 9.55 1.58; O 2.73 9.55 2.77; N 8.19 4.09 1.58; O 8.19 4.09 2.77; N 10.91 4.09 1.58; O 10.91 4.09 2.77; N 2.73 6.82 1.58; O 2.73 6.82 2.77; N 2.73 1.36 1.58; O 2.73 1.36 2.77; N 5.46 4.09 1.58; O 5.46 4.09 2.77; N 2.73 4.09 1.58; O 2.73 4.09 2.77; N 8.19 9.55 1.58; O 8.19 9.55 2.77; N 5.46 9.55 1.58; O 5.46 9.55 2.77; N 10.92 9.55 1.58; O 10.92 9.55 2.77"}}, {"copies": 17, "per_nm²": 14.3, "each_further_copy_eV": {"rev-vdW-DF2": 2.82, "r²SCAN+rVV10": 2.82, "optB88-vdW": 2.78, "RPBE": 3.37, "range": "0.59 eV, 20% of their mean size (0.04 eV without RPBE)", "signs": "agree"}, "mean_of_all_copies_eV": {"rev-vdW-DF2": -1.99, "r²SCAN+rVV10": -2.06, "optB88-vdW": -1.93, "RPBE": -1.22}, "in_rev-vdW-DF2": {"copies_by_their_bonds": {"N to 2 Ir": 10, "N to 1 Ir": 7}, "bonds_to_the_slab_Å": {"N–Ir": "1.78 to 2.06"}, "to_the_nearest_other_copy_Å": "2.38 to 2.80", "mean_bader_charge_e": -0.34, "work_function_eV": 5.7, "largest_move_of_a_slab_atom_Å": 0.27, "the_last_copy_is_bonded": "N to 2 Ir", "the_last_copy's_wavenumbers_cm-1": "117 291 421 425 666 1573", "structure_Å": "N 2.73 8.26 1.91; O 2.72 8.28 3.08; N 10.86 1.34 1.56; O 10.83 1.34 2.76; N -0.05 9.58 1.57; O -0.08 9.57 2.76; N 5.13 3.95 1.58; O 5.02 3.95 2.77; N 0.33 3.95 1.58; O 0.43 3.95 2.77; N 11.24 6.97 1.58; O 11.35 6.97 2.77; N 8.18 8.11 1.94; O 8.18 8.03 3.11; N 8.18 2.80 1.94; O 8.18 2.88 3.11; N 5.13 6.97 1.58; O 5.02 6.97 2.77; N 8.18 10.91 1.95; O 8.17 10.91 3.12; N 6.96 5.46 1.58; O 6.96 5.46 2.77; N 2.73 5.46 1.96; O 2.72 5.46 3.13; N 2.73 2.66 1.91; O 2.72 2.63 3.08; N 9.41 5.46 1.58; O 9.41 5.46 2.77; N 5.50 9.58 1.57; O 5.52 9.57 2.76; N 2.72 10.91 1.93; O 2.71 10.91 3.10; N 5.50 1.34 1.56; O 5.52 1.34 2.76"}}, {"copies": 18, "per_nm²": 15.1, "each_further_copy_eV": {"rev-vdW-DF2": 2.32, "r²SCAN+rVV10": 2.53, "optB88-vdW": 2.44, "RPBE": 4.07, "range": "1.75 eV, 62% of their mean size (0.21 eV without RPBE)", "signs": "agree"}, "mean_of_all_copies_eV": {"rev-vdW-DF2": -1.75, "r²SCAN+rVV10": -1.81, "optB88-vdW": -1.69, "RPBE": -0.93}, "in_rev-vdW-DF2": {"copies_by_their_bonds": {"N to 2 Ir": 12, "N to 1 Ir": 4, "N to 3 Ir": 2}, "bonds_to_the_slab_Å": {"N–Ir": "1.78 to 2.43"}, "to_the_nearest_other_copy_Å": "1.90 to 2.61", "mean_bader_charge_e": -0.33, "work_function_eV": 6.0, "largest_move_of_a_slab_atom_Å": 0.3, "the_last_copy_is_bonded": "N to 2 Ir", "the_last_copy's_wavenumbers_cm-1": "245 261 335 464 616 1520", "structure_Å": "N 3.87 4.60 1.81; O 3.82 4.85 2.96; N 9.47 3.21 1.58; O 9.45 3.29 2.77; N 5.51 6.57 1.62; O 5.54 6.60 2.80; N 5.50 0.07 1.97; O 5.56 0.03 3.13; N 0.05 5.53 1.97; O 0.10 5.49 3.13; N 1.51 3.11 1.54; O 1.56 3.24 2.73; N 6.97 8.57 1.54; O 7.02 8.70 2.73; N 2.72 0.21 1.94; O 2.60 0.24 3.10; N 9.32 10.06 1.81; O 9.28 10.31 2.96; N 2.43 6.75 1.53; O 2.32 6.80 2.72; N 9.58 8.19 1.57; O 9.63 7.73 2.67; N 0.05 1.12 1.62; O 0.08 1.14 2.80; N 4.01 8.66 1.58; O 4.00 8.75 2.77; N 1.03 9.17 1.43; O 0.99 9.13 2.63; N 6.49 3.71 1.43; O 6.45 3.67 2.63; N 8.18 5.67 1.94; O 8.06 5.70 3.10; N 7.89 1.29 1.53; O 7.78 1.34 2.72; N 4.12 2.73 1.57; O 4.17 2.27 2.67"}}], "denser_layers": "The search stopped once further copies bound over 3.5 eV more weakly than a lone one on PET-MAD. Beyond 16 in the cell further copies are unbound against NO(g) in every method, so those rows are forced packings. A real layer may saturate well before that.", "whether_the_methods_agree_on_further_copies": {"margin_eV": 0.05, "on_each_member's_sign": {"agree": 10, "disagree": 0}, "on_each_pair's_order": {"agree": 40, "disagree": 1, "too_close_to_tell": 4}}, "run_times": ["a search for a fragment's layers with the learned potential PET-MAD (116 atoms): 1,637 s on 16 vCPUs (Intel Xeon).", "anneals by molecular dynamics, and relaxations with a learned potential, and not DFT, 10 runs (82 to 116 atoms): 92 to 130 s each on one shared H100.", "relaxations with a learned potential, and not DFT, 10 runs (82 to 116 atoms): 1 to 2 s each on one shared H100.", "rev-vdW-DF2 relaxation of a slab in our DFT code, 35 runs (80 to 116 atoms): 58 to 280 s each on 16 vCPUs (AMD EPYC, Intel Xeon).", "rev-vdW-DF2 single point on a slab in our DFT code, with a search for lower electronic states, 12 runs (80 to 116 atoms): 29 to 842 s each on 16 vCPUs (AMD EPYC, Intel Xeon).", "r²SCAN+rVV10 single point on a slab in our DFT code, with a search for lower electronic states, 11 runs (80 to 116 atoms): 193 to 667 s each on 16 vCPUs (AMD EPYC, Intel Xeon).", "optB88-vdW single point on a slab in our DFT code, with a search for lower electronic states, 11 runs (80 to 116 atoms): 49 to 267 s each on 16 vCPUs (AMD EPYC, Intel Xeon).", "RPBE single point on a slab in our DFT code, with a search for lower electronic states, 11 runs (80 to 116 atoms): 50 to 212 s each on 16 vCPUs (AMD EPYC, Intel Xeon).", "rev-vdW-DF2 force constants of an adsorbate by finite differences in our DFT code, 10 runs (82 to 116 atoms): 279 to 787 s each on 16 vCPUs (AMD EPYC, Intel Xeon)."]}